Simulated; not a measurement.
{"formula": "K2TlPu3O12", "space_group": "R-3m", "property": "magnetic ground state among collinear orders", "method": {"name": "r²SCAN", "program": "dft", "known_error": "On compounds of Ce, Yb and the actinides in our tests, it told rightly whether a magnet has a net moment or is an antiferromagnet in 29 of 41, and gave moments to 30 of 43 that have no magnetic order."}, "notes": ["The moments are spins alone, and a site's is that within a sphere whose radius is about 0.4 of its atom's shortest bond.", "A label such as O1 counts that element's sites, in the structure's order.", "The values with spin–orbit coupling rest on a further run, with no atom moved and the spins started along c. All the others leave it out. A small change in an actinide's spin doesn't show that the coupling matters little.", "A partly filled 5f shell has several states in r²SCAN, and a calculation can end in one that is up to 0.1 eV per atom above the lowest, with another gap and another ranking of the magnetic orders.", "The moments on plutonium are the spins alone, without the orbital moment, which opposes the spin and is usually as large or larger. The real moments on plutonium, and their order, may be quite different, or they may vanish.", "r²SCAN puts the filled 5f levels of plutonium too high and the empty ones too low, so the real gap may be much wider than r²SCAN's, as it was by 1.5 to 2 eV in our tests of three dioxides.", "With spin–orbit coupling a gap in r²SCAN is usually too narrow, so it needn't be nearer the real one than the gap without."], "caution": "Some of these results are doubtful; see the notes after them.", "structure": {"cell": {"a": 7.888, "c": 17.374}, "sites": [["K", "6c", 0, 0, 0.3889], ["Tl", "3a", 0, 0, 0], ["Pu", "9d", 0.5, 0, 0.5], ["O", "18h", 0.1299, 0.8701, 0.1422], ["O", "18h", 0.1313, 0.8687, 0.734]], "relaxed_in": "r²SCAN", "starting_structure": "a calculated one from the Alexandria database"}, "values": {"magnetic_order": "ferrimagnetic", "kind_of_order_is_decided_in_this_method": false, "net_moment_μB_per_formula_unit": 1.0, "magnetisation_T": 0.037, "site_moments_μB": {"Pu": [1.0, -1.0], "O1": [-0.01, -0.08], "O2": [0.04, -0.05]}, "with_spin_orbit": {"sizes_of_spin_moments_μB": {"Pu": 0.95}, "net_spin_moment_μB_per_formula_unit": 0.96}, "without_it_on_the_same_k_points": {"sizes_of_spin_moments_μB": {"Pu": 1.0}, "net_spin_moment_μB_per_formula_unit": 1.0}, "list_of_orders": [{"order": "spins opposed in 2/3 of the Pu–Pu pairs at 3.94 Å, 1/3 at 6.22 Å and 2/3 at 6.83 Å", "energy_meV_per_magnetic_atom": -5.5}, {"order": "the ground state's order (spins opposed in 2/3 of the Pu–Pu pairs at 3.94 Å, 2/3 at 6.22 Å and 2/3 at 6.83 Å)", "energy_meV_per_magnetic_atom": -5.4}, {"order": "spins opposed in 2/3 of the Pu–Pu pairs at 3.94 Å, 1/3 at 6.22 Å and 1/3 at 6.83 Å", "energy_meV_per_magnetic_atom": -5.2}, {"order": "spins opposed in none of the Pu–Pu pairs at 3.94 Å, all at 6.22 Å and none at 6.83 Å", "energy_meV_per_magnetic_atom": -0.1}, {"order": "parallel spins", "energy_meV_per_magnetic_atom": 0}]}, "ground_state": {"method": "r²SCAN", "program": "dft", "energy_above_hull_meV_per_atom": 88}, "notes_on_the_results": {"notes": ["By their coarse meshes of k-points, the list's energies can be several meV off.", "The magnetic order is undecided, since the lowest states are too close to rank with confidence. One of them has opposed spins and no net moment, and the values are for another. Spins are opposed in 2/3 of the Pu–Pu pairs at 3.94 Å.", "This is the lowest state found from six collinear starts. The list's distances and energies, per Pu, are from rougher runs with fewer k-points, on the structure relaxed from parallel spins. With the full k-points, and relaxed only where that promised a gain, this state lies 5.4 meV per Pu below parallel spins. Relaxing this order promised next to no gain, so its structure is the one to which the parallel start relaxed. The list leaves out the state without moments, which lies at +670."]}}